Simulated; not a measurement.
{"formula": "Cr4RhIr3", "space_group": "Pmma", "property": "Bader charges", "method": {"name": "r²SCAN, with Bader's analysis of the density", "program": "our DFT code", "known_error": "In our tests on over 100 crystals, our DFT code's and VASP's mean charges of an element differed by 0.01 e in the median, and by about 0.3 e at most, in perchlorates, where our DFT code's match a calculation with all the electrons."}, "notes": ["Sites are numbered by element in the order of the structure's list, and are given only where an element's atoms differ by 0.05 e or more.", "A Bader charge is not an oxidation state: in a salt it's usually smaller, and in an alloy it also counts how the atoms share the space.", "Our own script averages the atoms' charges, and gives any maximum of the density on a bond between two like atoms of a non-metal or metalloid to those atoms.", "Electrons between the atoms, as in an electride, count as an atom's unless the density has a maximum there.", "The values leave out spin–orbit coupling.", "The remaining notes are on the crystal's structure and ground state.", "r²SCAN puts the magnetic metals Cr, Fe and Co too low in energy beside many of their compounds, so one that has been made can seem unstable, most of all where that element is among its competing phases.", "r²SCAN can give a metal moments that are too large, or that the real one lacks, and can choose the wrong order.", "r²SCAN's large moments on Cr made several metals' volumes over 5% too large in our tests."], "values": {"mean_charges_e": {"Cr": 0.91, "Rh": -0.63, "Ir": -1.01}, "charges_of_unlike_sites_e": {"Ir1": -0.99, "Ir2": -1.06, "Ir3": -0.98}, "mean_basin_volumes_Å3": {"Cr": 9.7, "Rh": 15.9, "Ir": 18.0}}, "structure": {"cell": {"a": 8.653, "b": 5.469, "c": 4.599}, "sites": [["Cr", "4g", 0, 0.2505, 0], ["Cr", "4k", 0.25, 0.2504, 0.351], ["Rh", "2c", 0, 0, 0.5], ["Ir", "2d", 0, 0.5, 0.5], ["Ir", "2e", 0.25, 0, 0.8591], ["Ir", "2f", 0.25, 0.5, 0.8547]], "relaxed_in": "r²SCAN", "starting_structure": "a calculated one from the Alexandria database"}, "ground_state": {"method": "r²SCAN", "program": "our DFT code", "energy_above_hull_meV_per_atom": 22, "magnetic_order": "antiferromagnetic"}, "run_times": {"this_property": ["Our DFT code, r²SCAN single point with Bader charges (32 atoms, 224 k-points, spin-polarised): 1.9 min on 16 vCPUs (AMD EPYC)."]}}